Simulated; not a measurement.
{"material": "Si₀.₁₂₅Ge₀.₈₇₅/Si₀.₄₆₈₇₅Ge₀.₅₃₁₂₅ on Si₀.₅Ge₀.₅(110)", "family": "junctions of silicon, germanium and tin", "design": {"substrate": "Si0.5Ge0.5", "face": "110", "first": "Si0.125Ge0.875", "second": "Si0.46875Ge0.53125"}, "method": "VASP, version 6.6.1. Each layer is strained to the substrate's lattice and relaxed in r²SCAN+rVV10, an alloy as one quasirandom cell of 32 atoms. Its band edges are HSE06's, plus the shift that spin–orbit coupling gives the valence edge at Γ in r²SCAN. An alloy's conduction edge is the centre of its lowest valley, by our own unfolding of the cell's states. A cubic alloy's valence edge comes from the centre of its cell's three top levels, which our own code splits again by the standard three-band formula, with the parent crystals' calculated splitting under that strain and the cell's own strength of spin–orbit coupling. A superlattice of the two, of 24 to 128 atoms and relaxed in r²SCAN, lines them up by the electrostatic potential at its inner atoms. Our own optimiser moves the atoms, and a step whose electrons don't converge is discarded and repeated with another algorithm.", "check_against_measurements": {"summary": "Against 19 measured junctions on (001), the barrier for holes missed by 0.10 eV on average, which passed narrowly. Most were measured by only one laboratory each, 17 have pure silicon as one side, and only three differ in tin, by up to 10%. The four barriers for electrons all join silicon to alloys with at most 35% germanium, so those in germanium-rich or tin alloys are unchecked, as are junctions of germanium with its tin alloys, the (110) face and the gaps.", "properties": {"barrier for holes": {"bar": "met", "least_change_taken_as_resolved": "0.2 eV"}, "barrier for electrons": {"bar": "missed, with only four measured junctions against the six needed, though those were 0.05 eV off on average", "least_change_taken_as_resolved": "0.2 eV"}}}, "no_result": "The superlattice's relaxation did not settle.", "run_times": ["r²SCAN+rVV10 relaxation of a strained layer in VASP, 2 runs (32 atoms): 1,415 to 2,965 s each on 16 vCPUs (AMD EPYC).", "r²SCAN and HSE06 levels of a strained layer in VASP, 2 runs (32 atoms): 2,106 to 2,893 s each on 16 vCPUs (AMD EPYC).", "r²SCAN levels of a strained layer, without and with spin–orbit coupling, in VASP, 2 runs (32 atoms): 815 to 922 s each on 16 vCPUs (AMD EPYC).", "r²SCAN relaxation of the superlattice in VASP (128 atoms): 5,246 s on 60 vCPUs (AMD EPYC)."]}